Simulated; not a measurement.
{"formula": "SmPdAl", "space_group": "Pnma", "property": "orbital make-up of the electronic states", "method": {"name": "r²SCAN, with Löwdin's projections of the states", "program": "our DFT code", "known_error": "In our tests on 61 crystals, our DFT code and VASP agreed within 0.05 eV on a centre and 1 point on a share nine times in ten, but another choice of orbitals often changes a share by 10 to 60% of itself, and typically moves a centre by 0.1 eV, or by 0.3 for an early metal's d and 0.7 for a metal's p."}, "notes": ["Our DFT code projects the states on free atoms' orbitals, made orthogonal by Löwdin's method, and our own script averages over energy, so counts and shares are approximate.", "A shell's centre is the mean energy of the middle 80% of its filled states, over all its element's atoms, and its marks are the means around their 10% and 90% points. Its count includes its share of the bonds, so a formally empty shell has one too.", "Energies are from the Fermi level, and states are counted down to −12 eV, or −17 for Sm 5d and Al 3p. A shell may have gaps between its marks, so its centre is a mean and needn't be a level. Weight in a distant band can pull a mark far out, and the centre too.", "Densities of states are of both spins, and are converged to about 5%, except beside narrow peaks and in dips. Those at the Fermi level are averaged over about 0.1 eV, so beside a steep edge they take in its tail.", "The rest of the states lies in shells that aren't named, such as most elements' outer s, or in no orbital, as between the atoms. Most metals' empty p shells aren't projected on, so their neighbours' counts and shares take in part of that weight.", "The d shell of Sm is wide enough to take in part of the neighbours' states, so its weight in the filled states and at the Fermi level can be too high.", "The remaining notes are on the crystal's structure and ground state.", "Sm is calculated as trivalent, with its 4f electrons held in the core, so their moment and levels are left out. Its PAW file is pslibrary's, regenerated with an added f projector that was set by agreement with VASP."], "caution": "The crystal's structure or ground state is in some doubt; see the notes after the results.", "structure": {"cell": {"a": 7.039, "b": 4.503, "c": 7.77}, "sites": [["Sm", "4c", 0.0375, 0.25, 0.1777], ["Pd", "4c", 0.2781, 0.25, 0.8818], ["Al", "4c", 0.1407, 0.25, 0.5636]], "relaxed_in": "r²SCAN", "starting_structure": "a calculated one from the Materials Project"}, "values": {"filled_shells": {"Sm 5d": {"electrons_per_atom": 2.2, "centre_eV": -2.48, "lower_mark_eV": -5.4, "upper_mark_eV": -0.5}, "Pd 4d": {"electrons_per_atom": 9.2, "centre_eV": -3.86, "lower_mark_eV": -4.7, "upper_mark_eV": -2.9}, "Al 3p": {"electrons_per_atom": 2.2, "centre_eV": -2.64, "lower_mark_eV": -5.3, "upper_mark_eV": -0.6}}, "states_at_the_fermi_level_per_eV_per_atom": 0.47, "mean_states_per_eV_per_atom_in_ranges_from_the_fermi_level": {"−1.5 to 0 eV": 0.49, "−0.3 to 0 eV": 0.33, "0 to 0.3 eV": 0.56, "0 to 1.5 eV": 0.73}, "shares_at_the_fermi_level_percent": {"Sm 5d": 46, "Al 3p": 30, "Pd 4d": 9, "the rest": 15}, "states_at_the_fermi_level_per_eV_per_atom_of_its_element": {"Sm 5d": 0.64, "Pd 4d": 0.12, "Al 3p": 0.43}}, "ground_state": {"method": "r²SCAN", "program": "our DFT code", "energy_above_hull_meV_per_atom": 0, "magnetic_order_without_4f_moments": "none"}, "notes_on_the_results": {"notes": ["Within 1.5 eV of the Fermi level the density of states, per eV and atom and averaged over about 0.1 eV, is highest (1.16) at +1.20 eV. Within 1.5 eV of the Fermi level it is lowest (0.27) at −0.35 eV.", "The remaining notes are on the crystal's structure and ground state.", "Learned potentials relaxed some other structures of this formula and put them higher, and DFT didn't calculate them, so one may still be lower."]}, "run_times": {"this_property": ["Our DFT code, r²SCAN single point with density of states (12 atoms, 200 k-points, 1,350-point k-mesh for the density of states): 44 s on 16 vCPUs (AMD EPYC)."]}}